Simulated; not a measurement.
{"fragment": "CH3", "formula": "CH3", "face": "W(110)", "about": "Part of a network of reactions for the thermal atomic layer deposition of W on itself. The slab was cut from the crystal at rev-vdW-DF2's lattice (a = 3.172 Å), and is 6.7 Å thick, with its lowest 50% of atoms held. In rev-vdW-DF2's tests of this slab with Cl, CO and an adatom, a finer k-mesh than the energies' moved an energy of adsorption by up to 0.04 eV (2.1%), a wider cell (where the site was the same) by 0.010 eV (0.5%), and more held layers by 0.02 eV (0.8%), where the percentages are of those energies' mean size.", "method": "Plane-wave PAW DFT. rev-vdW-DF2 made the structures and vibrations, from starts that learned potentials proposed, and r²SCAN+rVV10, optB88-vdW and RPBE are single points on those structures. optB88-vdW is close kin to rev-vdW-DF2, so their agreement shows little, and RPBE has no dispersion, so it binds large fragments too weakly. A star marks what is adsorbed. Each fragment is alone in its cell on a clean face, where a film that grows is crowded and rough. Energies are electronic, with no zero-point energy unless they say so. The slab is W64, with its lowest 32 atoms held, in a cell of 1.14 nm² by 22.5 Å, with a dipole correction. Its k-mesh is 3×3 for structures and 3×3 for energies, which are extrapolated from a Gaussian smearing of 0.2 eV. Each energy had a search for lower electronic states. rev-vdW-DF2's also tested for a magnet, and the other methods have spin only where it found one. Free molecules and solids were relaxed in rev-vdW-DF2 too, in cells and meshes of their own, and each method has one cutoff for them and the slab. Atoms count as bonded within 1.22 times the sum of their covalent radii plus 0.1 Å, and hollows of different stacking aren't told apart. Wavenumbers are with the slab held still, so by the reduced mass the stretch of a bond to one of its atoms is too low, by up to about half where that atom is much the lighter.", "search": "The learned potential PET-MAD relaxed 32 starts, which were made by docking it at random sites. It then tried 16 changes to the lowest. Another learned potential relaxed 96 more starts. DFT relaxed 2 of the proposed structures.", "known_errors": ["Against 9 binding energies of H, O and small molecules on Ru, Rh and Ir, derived from measurements, the mean absolute error was 0.33 eV (29% of the mean size) in rev-vdW-DF2, 0.49 (43%) in r²SCAN+rVV10, 0.33 (29%) in optB88-vdW and 0.29 (25%) in RPBE. In rev-vdW-DF2, all of them were too strong. RPBE's error is mostly that of NH₃ and two alkanes, which it binds too weakly or not at all. In rev-vdW-DF2, 7 differences between them of over 0.2 eV (0.61 on average) were 25% off, and 100% had the right sign. So rev-vdW-DF2 missed our pass mark (0.2 eV and 25%, with differences under 50% off and 85% right in sign). Trends between faces are barely tested. No measured case had a halogen, a precursor or a large ligand, or was on Mo or a compound.", "A random 75 early fragments were searched again, about three times as hard and from another seed. In rev-vdW-DF2 that found a state over 0.1 eV lower (3% of a mean formation energy) in 6 of them, by at most 0.8 eV. The larger ones among them had had about 50 to 65 starts on PET-MAD, where later ones have 112."], "adsorption_energy_eV": {"reaction": "CH3(g) → CH3*", "unpaired_electrons_in_the_gas": 1, "rev-vdW-DF2": -2.71, "r²SCAN+rVV10": -2.76, "optB88-vdW": -2.58, "RPBE": -2.09, "range": "0.67 eV, 26% of their mean size (0.18 eV without RPBE)", "signs": "agree"}, "formation_energy_eV": {"reaction": "CH4(g) → CH3* + 0.5 H2(g)", "rev-vdW-DF2": -0.25, "r²SCAN+rVV10": -0.41, "optB88-vdW": -0.16, "RPBE": 0.28, "range": "0.69 eV, 251% of their mean size (0.25 eV without RPBE)", "signs": "differ, but only by RPBE's"}, "desorption": {"about": "Whole, by detailed balance with an ideal gas, assuming that every collision sticks with no barrier, on 15 sites a nm². It may react sooner. The adsorbate's atoms vibrate harmonically on a rigid slab, with imaginary modes and those under 50 cm⁻¹ raised to that, which understates the entropy of what is loosely bound.", "°C": [200, 300, 400], "rev-vdW-DF2_zero_point_change_on_adsorbing_eV": 0.09, "free_energy_of_adsorption_at_10_Pa_eV": {"rev-vdW-DF2": [-1.48, -1.23, -0.98], "r²SCAN+rVV10": [-1.52, -1.27, -1.03], "optB88-vdW": [-1.34, -1.09, -0.84], "RPBE": [-0.86, -0.61, -0.36]}, "log10_rate_constant_per_s": {"rev-vdW-DF2": [-11.5, -6.5, -3.1], "r²SCAN+rVV10": [-11.9, -6.9, -3.4], "optB88-vdW": [-10.0, -5.3, -2.1], "RPBE": [-4.8, -1.1, 1.5], "range": [7.1, 5.8, 4.9], "range_without_RPBE": [1.9, 1.6, 1.3]}}, "in_rev-vdW-DF2": {"bonded": "C to 3 W", "bonds_to_the_slab_Å": {"C1–W(s)": [2.28, 2.44, 2.44]}, "own_bonds_Å": {"C1–H2": 1.13, "C1–H3": 1.12, "C1–H4": 1.13}, "bader_charge_e": -0.52, "bader_charges_e": {"C1": -0.57, "H2": 0.0, "H3": 0.05, "H4": 0.01}, "work_function_eV": {"clean": 5.02, "with_it": 4.7}, "d_band_centre_of_the_bonded_atoms_when_clean_eV": 0.0, "largest_move_of_a_slab_atom_Å": 0.06, "wavenumbers_cm-1": "234 261 377 449 496 580 1218 1268 1289 2623 2638 2771", "structure_Å": "C1 0.00 0.00 1.73; H2 0.98 0.40 2.13; H3 -0.79 0.56 2.29; H4 -0.05 -1.05 2.13; W(s) 1.55 0.83 0.03; W(s) -0.26 -1.73 0.03; W(s) -1.23 0.87 0.02"}, "run_times": ["a search for a fragment's poses with the learned potential PET-MAD (68 atoms): 71 s on 16 vCPUs (AMD EPYC).", "relaxations with a learned potential, and not DFT (68 atoms): 6 s on one shared H100.", "rev-vdW-DF2 relaxation of a slab, 3 runs (64 to 68 atoms): 78 to 608 s each on 16 vCPUs (AMD EPYC, Intel Xeon).", "rev-vdW-DF2 single point on a slab, with a search for lower electronic states, 3 runs (64 to 68 atoms): 35 to 1,203 s each on 16 vCPUs (AMD EPYC, Intel Xeon).", "r²SCAN+rVV10 single point on a slab, with a search for lower electronic states, 2 runs (64 to 68 atoms): 140 to 196 s each on 16 vCPUs (AMD EPYC, Intel Xeon).", "optB88-vdW single point on a slab, with a search for lower electronic states, 2 runs (64 to 68 atoms): 61 to 75 s each on 16 vCPUs (AMD EPYC).", "RPBE single point on a slab, with a search for lower electronic states, 2 runs (64 to 68 atoms): 36 to 255 s each on 16 vCPUs (AMD EPYC, Intel Xeon).", "rev-vdW-DF2 force constants of an adsorbate by finite differences in the DFT code (68 atoms): 667 s on 16 vCPUs (AMD EPYC)."]}